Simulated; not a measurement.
{"formula": "Al2TiO5", "space_group": "Cmc2_1", "property": "infrared spectrum", "method": {"name": "r²SCAN, from the harmonic vibrations at Γ and the Born charges", "program": "dft", "known_error": "In our tests of r²SCAN on 200 measured infrared and Raman lines of 41 crystals, half of the frequencies were within 1.6% and nine in ten within 7%, soft ones worst, but no intensity was compared with a measurement."}, "notes": ["By symmetry, the optical modes are 8A2, seen in Raman spectra alone; and 15A1 + 7B1 + 15B2, seen in both Raman and infrared spectra.", "Only a few kinds of bond are examined in naming a mode's motion, so it may also stretch others.", "The lines are at their harmonic, transverse frequencies. Stability away from Γ wasn't calculated. Intensities are areas, averaged over directions and for a mole of the formula as it's written. A relative one has the largest as 100, and is null where symmetry forbids the line. Brackets give the direction of the field that is absorbed. Only the main shares of the kinetic energy are given.", "The remaining notes are on the crystal's structure and ground state.", "In a wide-gap oxide of Ti, V, Nb, Ta, Mo or W, the gap in r²SCAN is typically 0 to 15% below the measured edge of absorption, by our tests."], "structure": {"cell": {"a": 3.624, "b": 9.445, "c": 9.525}, "sites": [["Al", "4a", 0, 0.1422, 0], ["Al", "4a", 0, 0.1901, 0.3234], ["Ti", "4a", 0, 0.1263, 0.6311], ["O", "4a", 0, 0.0438, 0.449], ["O", "4a", 0, 0.0595, 0.1808], ["O", "4a", 0, 0.2465, 0.8238], ["O", "4a", 0, 0.307, 0.4955], ["O", "4a", 0, 0.3181, 0.1502]], "relaxed_in": "r²SCAN", "starting_structure": "a calculated one from the Alexandria database"}, "values": {"infrared_active_lines": 37, "strongest_line_cm-1": 545, "its_intensity_km_per_mol": 2657, "total_intensity_km_per_mol": 8865, "highest_polar_longitudinal_frequency_cm-1": 943, "lines": [{"frequency_cm-1": 127, "symmetry": "A1 (∥ c)", "relative_intensity": 2, "raman_active": true, "kinetic_energy": "O 68%, Ti 25%"}, {"frequency_cm-1": 150, "symmetry": "B2 (∥ b)", "relative_intensity": 2, "raman_active": true, "kinetic_energy": "O 56%, Ti 31%"}, {"frequency_cm-1": 171, "symmetry": "A2", "relative_intensity": null, "raman_active": true, "kinetic_energy": "Ti 60%, O 32%"}, {"frequency_cm-1": 181, "symmetry": "A1 (∥ c)", "relative_intensity": 7, "raman_active": true, "kinetic_energy": "O 47%, Al 45%"}, {"frequency_cm-1": 199, "symmetry": "A2", "relative_intensity": null, "raman_active": true, "kinetic_energy": "Al 50%, O 43%"}, {"frequency_cm-1": 222, "symmetry": "A1 (∥ c)", "relative_intensity": 1, "raman_active": true, "kinetic_energy": "O 46%, Al 37%, Ti 17%"}, {"frequency_cm-1": 229, "symmetry": "B1 (∥ a)", "relative_intensity": 0, "raman_active": true, "kinetic_energy": "O 97%"}, {"frequency_cm-1": 255, "symmetry": "B1 (∥ a)", "relative_intensity": 6, "raman_active": true, "kinetic_energy": "Ti 62%, Al 22%, O 16%"}, {"frequency_cm-1": 263, "symmetry": "B2 (∥ b)", "relative_intensity": 0, "raman_active": true, "kinetic_energy": "O 46%, Al 43%"}, {"frequency_cm-1": 264, "symmetry": "A2", "relative_intensity": null, "raman_active": true, "kinetic_energy": "O 77%"}, {"frequency_cm-1": 287, "symmetry": "A1 (∥ c)", "relative_intensity": 19, "raman_active": true, "kinetic_energy": "Ti 49%, O 29%, Al 22%", "motion": "stretches Ti–O"}, {"frequency_cm-1": 303, "symmetry": "B2 (∥ b)", "relative_intensity": 5, "raman_active": true, "kinetic_energy": "O 51%, Ti 28%, Al 21%"}, {"frequency_cm-1": 314, "symmetry": "A2", "relative_intensity": null, "raman_active": true, "kinetic_energy": "O 67%, Al 22%"}, {"frequency_cm-1": 333, "symmetry": "B2 (∥ b)", "relative_intensity": 1, "raman_active": true, "kinetic_energy": "O 61%, Al 36%"}, {"frequency_cm-1": 343, "symmetry": "B1 (∥ a)", "relative_intensity": 4, "raman_active": true, "kinetic_energy": "Al 55%, O 45%"}, {"frequency_cm-1": 351, "symmetry": "A1 (∥ c)", "relative_intensity": 6, "raman_active": true, "kinetic_energy": "O 82%", "motion": "stretches Ti–O"}, {"frequency_cm-1": 352, "symmetry": "B1 (∥ a)", "relative_intensity": 2, "raman_active": true, "kinetic_energy": "Al 54%, O 45%"}, {"frequency_cm-1": 358, "symmetry": "B2 (∥ b)", "relative_intensity": 14, "raman_active": true, "kinetic_energy": "O 36%, Ti 34%, Al 29%"}, {"frequency_cm-1": 365, "symmetry": "A2", "relative_intensity": null, "raman_active": true, "kinetic_energy": "Al 74%, O 24%"}, {"frequency_cm-1": 391, "symmetry": "B2 (∥ b)", "relative_intensity": 1, "raman_active": true, "kinetic_energy": "O 72%, Al 27%"}, {"frequency_cm-1": 417, "symmetry": "A1 (∥ c)", "relative_intensity": 3, "raman_active": true, "kinetic_energy": "O 60%, Al 33%", "motion": "stretches Al–O"}, {"frequency_cm-1": 439, "symmetry": "A1 (∥ c)", "relative_intensity": 10, "raman_active": true, "kinetic_energy": "O 50%, Al 48%", "motion": "stretches Al–O"}, {"frequency_cm-1": 451, "symmetry": "B2 (∥ b)", "relative_intensity": 0, "raman_active": true, "kinetic_energy": "O 64%, Al 34%"}, {"frequency_cm-1": 464, "symmetry": "A1 (∥ c)", "relative_intensity": 6, "raman_active": true, "kinetic_energy": "Al 52%, O 41%", "motion": "stretches Al–O"}, {"frequency_cm-1": 467, "symmetry": "B2 (∥ b)", "relative_intensity": 44, "raman_active": true, "kinetic_energy": "O 60%, Al 20%, Ti 20%", "motion": "stretches Al–O"}, {"frequency_cm-1": 506, "symmetry": "A1 (∥ c)", "relative_intensity": 0, "raman_active": true, "kinetic_energy": "O 72%, Al 23%"}, {"frequency_cm-1": 509, "symmetry": "B2 (∥ b)", "relative_intensity": 4, "raman_active": true, "kinetic_energy": "O 56%, Al 38%"}, {"frequency_cm-1": 524, "symmetry": "A1 (∥ c)", "relative_intensity": 9, "raman_active": true, "kinetic_energy": "O 83%", "motion": "stretches Al–O"}, {"frequency_cm-1": 540, "symmetry": "B2 (∥ b)", "relative_intensity": 4, "raman_active": true, "kinetic_energy": "Al 48%, O 39%", "motion": "stretches Al–O"}, {"frequency_cm-1": 543, "symmetry": "A1 (∥ c)", "relative_intensity": 21, "raman_active": true, "kinetic_energy": "O 72%, Al 19%"}, {"frequency_cm-1": 545, "symmetry": "B1 (∥ a)", "relative_intensity": 100, "raman_active": true, "kinetic_energy": "O 68%, Al 27%", "motion": "stretches Al–O"}, {"frequency_cm-1": 549, "symmetry": "B2 (∥ b)", "relative_intensity": 5, "raman_active": true, "kinetic_energy": "O 93%", "motion": "stretches Al–O"}, {"frequency_cm-1": 572, "symmetry": "A2", "relative_intensity": null, "raman_active": true, "kinetic_energy": "O 80%, Al 17%", "motion": "stretches Al–O"}, {"frequency_cm-1": 591, "symmetry": "A1 (∥ c)", "relative_intensity": 1, "raman_active": true, "kinetic_energy": "Al 47%, O 40%"}, {"frequency_cm-1": 628, "symmetry": "A2", "relative_intensity": null, "raman_active": true, "kinetic_energy": "O 82%", "motion": "stretches Ti–O and Al–O"}, {"frequency_cm-1": 645, "symmetry": "A1 (∥ c)", "relative_intensity": 4, "raman_active": true, "kinetic_energy": "O 83%", "motion": "stretches Ti–O"}, {"frequency_cm-1": 648, "symmetry": "B2 (∥ b)", "relative_intensity": 0, "raman_active": true, "kinetic_energy": "O 72%, Al 24%"}, {"frequency_cm-1": 689, "symmetry": "B1 (∥ a)", "relative_intensity": 14, "raman_active": true, "kinetic_energy": "O 94%", "motion": "stretches Ti–O"}, {"frequency_cm-1": 716, "symmetry": "B2 (∥ b)", "relative_intensity": 12, "raman_active": true, "kinetic_energy": "O 87%", "motion": "stretches Ti–O and Al–O"}, {"frequency_cm-1": 717, "symmetry": "B1 (∥ a)", "relative_intensity": 1, "raman_active": true, "kinetic_energy": "O 91%", "motion": "stretches Al–O"}, {"frequency_cm-1": 746, "symmetry": "A1 (∥ c)", "relative_intensity": 5, "raman_active": true, "kinetic_energy": "O 89%", "motion": "stretches Al–O"}, {"frequency_cm-1": 747, "symmetry": "A2", "relative_intensity": null, "raman_active": true, "kinetic_energy": "O 95%", "motion": "stretches Al–O"}, {"frequency_cm-1": 819, "symmetry": "B2 (∥ b)", "relative_intensity": 11, "raman_active": true, "kinetic_energy": "O 79%", "motion": "stretches Al–O"}, {"frequency_cm-1": 846, "symmetry": "B2 (∥ b)", "relative_intensity": 6, "raman_active": true, "kinetic_energy": "O 83%", "motion": "stretches Al–O"}, {"frequency_cm-1": 847, "symmetry": "A1 (∥ c)", "relative_intensity": 0, "raman_active": true, "kinetic_energy": "O 94%", "motion": "stretches Al–O and Ti–O"}]}, "ground_state": {"method": "r²SCAN", "program": "dft", "energy_above_hull_meV_per_atom": 34, "magnetic_order": "none"}, "notes_on_the_results": {"notes": ["The Born charges, as means over directions and each element's atoms, are 3.06 for Al, 4.92 for Ti and −2.21 for O. A line's dipole needn't follow from the mean Born charges, since their principal values run from 2.49 to 3.70 for Al and from −4.67 to −1.05 for O.", "The remaining notes are on the crystal's structure and ground state.", "Another structure of this formula, one from the Materials Project in space group Cmcm, lies 12 meV per atom below the crystal."]}, "run_times": {"this_property": ["r²SCAN DFPT Γ-point phonons, permittivity and Born charges with their ground state (16 atoms, 80 k-points, further k-points of its own for the field's response): 36 s on 16 vCPUs (AMD EPYC)."]}}